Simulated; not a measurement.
{"formula": "As2Se3", "space_group": "P-1", "property": "point defect", "of": {"defect": "Mg on As's site", "site": ["As", "2i", 0.0573, 0.1292, 0.1643]}, "method": {"name": "DD-RSH-CAM supercell at one k-point, with the atoms held where r²SCAN+rVV10 left them after a search in PBEsol, and corrected for its size", "program": "VASP 6.6.1, with our DFT code for the band gap and the permittivities, and pydefect 0.10.1 for the correction", "known_error": "Four deep acceptors' levels were 0.4 to 1.2 eV deeper than measured."}, "notes": ["Charges from +1 to −1 were calculated, in a supercell of 60 atoms whose images lie 11.0 Å apart. There, at one mean-value k-point, away from Γ, VASP relaxed twelve defect structures with PBEsol, and then, with r²SCAN+rVV10, the best at each charge that the defect held. A relaxation stops, often at its first step in the second functional, once it is predicted to gain under 4 meV more in the first or 8 meV in the second, and that gain is counted. One that runs out of steps may have up to 50 meV left. The size correction (after Kumagai and Oba) uses a static permittivity of 7.2 to 10.2 by axis. Of three sites it is on the one that is lowest at a charge of −1, by 0.12 and 0.16 eV in PBEsol. Its other charges were started only there, and on another site its levels may differ. Of the four sites that As has, only three were calculated.", "VASP then ran DD-RSH-CAM on four of the defect's structures and on the perfect cell, with the atoms held. Those are the states that were stable in r²SCAN or might become so, and the hybrid hasn't tested any other charge. The valence-band top is the perfect cell's highest level, moved by r²SCAN's step from its k-point to the true top, and the gap of 2.1 eV is DD-RSH-CAM's by our DFT code. DD-RSH-CAM's share of exact exchange falls from 100% at short range to 13% at long range, which is the inverse of the crystal's electronic permittivity, and is half way between at 0.4 Å.", "This Mg has no valence electron left to give once the defect's charge is −1, so at +1 the further holes are on the host's atoms. Only the nearest neighbours are listed, so longer bonds may be left out.", "The remaining notes are on the crystal's structure and ground state.", "The gap in r²SCAN+rVV10 is typically 20 to 30% too narrow, by our tests."], "values": {"host_band_gap_eV": 2.14, "stable_charges": [1, -1], "transition_levels": [{"charges": "+1/-1", "above_valence_band_eV": 0.74, "below_conduction_band_eV": 1.41}]}, "structure": {"cell": {"a": 6.063, "b": 9.103, "c": 10.547, "alpha": 102.12, "beta": 102.63, "gamma": 89.73}, "sites": [["As", "2i", 0.0573, 0.1292, 0.1643], ["As", "2i", 0.1786, 0.8173, 0.3373], ["As", "2i", 0.3925, 0.6878, 0.6667], ["As", "2i", 0.3942, 0.3701, 0.8275], ["Se", "2i", 0.0545, 0.2848, 0.8804], ["Se", "2i", 0.0854, 0.0779, 0.3829], ["Se", "2i", 0.2316, 0.3792, 0.2438], ["Se", "2i", 0.2604, 0.4275, 0.6104], ["Se", "2i", 0.3219, 0.7824, 0.8853], ["Se", "2i", 0.4955, 0.881, 0.2551]], "relaxed_in": "r²SCAN+rVV10", "starting_structure": "a guess, made by putting other elements into another crystal's structure, and relaxing or resizing it with learned potentials"}, "ground_state": {"method": "r²SCAN+rVV10", "program": "our DFT code", "energy_above_hull_meV_per_atom": 21, "magnetic_order": "none"}, "notes_on_the_results": {"notes": ["As the Fermi level rises through the gap, the defect's charge goes from +1 to −1. (+1/−1) lies 0.74 eV above the valence-band top and 1.41 eV below the conduction-band bottom. It takes more than one electron at once (negative U), and there the charge 0 lies 0.18 eV higher.", "Counting from the valence-band top, the study from r²SCAN+rVV10's energies, in HSE06's gap of 1.9 eV, has (+1/−1) at 0.51 eV. That puts (+1/−1) 1.39 eV below HSE06's conduction-band bottom.", "At a charge of −1, it has 3 Se at 2.51 to 2.54 Å, where As had 3 Se at 2.42 Å, and lies 0.3 Å off the site. At a charge of +1, it has 4 Se at 2.52 to 3.01 Å and 1 As at 2.89 Å, where As had 3 Se at 2.42 Å, and lies 1.4 Å off the site, and one Se atom has moved 1.3 Å towards the defect's site, and two Se have formed a bond of 2.38 Å.", "The remaining notes are on the crystal's structure and ground state.", "The crystal lies 21 meV per atom above another structure of this formula, a measured one (COD 9011471) in space group P2_1/c."]}, "run_times": {"this_property": ["Our DFT code, r²SCAN DFPT permittivity and Born charges with their ground state (20 atoms, 36 k-points, further k-points of its own for the field's response): 2.0 min on 16 vCPUs (AMD EPYC).", "Our DFT code, RPA@r²SCAN dielectric matrix at one q-point with its ground state (20 atoms, 2 k-points, 2,315 empty bands, 100 eV screening cutoff): 2.5 min on 16 vCPUs (Intel Xeon).", "Our DFT code, DD-RSH-CAM single point (20 atoms, 30 k-points): 9.0 min on 32 vCPUs (Intel Xeon).", "Our DFT code, DD-RSH-CAM's screened stand-in single point with band energies (20 atoms, 30 k-points, bands at 4 k-points): 13 min on 32 vCPUs (Intel Xeon).", "Our DFT code, r²SCAN single point (20 atoms, 24 k-points): 25 s on 4 vCPUs (AMD EPYC).", "Our DFT code, r²SCAN single point (20 atoms, 72 k-points): 20 s on 16 vCPUs (AMD EPYC).", "Our DFT code, r²SCAN single point with band energies, 3 runs (20 atoms, 24 k-points): from 15 s (bands at 15 k-points) to 26 s (bands at 84 k-points) on 16 vCPUs (AMD EPYC), summing to 61 s.", "Our DFT code, HSE06 single point with band energies (20 atoms, 30 k-points, bands at 4 k-points): 6.8 min on 32 vCPUs (Intel Xeon).", "Our DFT code, r²SCAN single point with band energies (20 atoms, 45 k-points, bands at 4 k-points): 17 s on 16 vCPUs (Intel Xeon).", "Our DFT code, r²SCAN DFPT Γ-point phonons, permittivity and Born charges with their ground state (20 atoms, 36 k-points, further k-points of its own for the field's response): 4.5 min on 16 vCPUs (Intel Xeon).", "pydefect, finite-size charge corrections, 17 runs: 2 to 6 s each on 4 vCPUs (AMD EPYC), summing to 47 s.", "Its runs, timed or not, include those on the perfect crystal, and the semilocal search for the defect's structures."]}}